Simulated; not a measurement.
{"formula": "SrZrGe2O7", "space_group": "C2", "property": "surface energy and band edges", "of": {"face": "(0 1 0)", "terminations": ["Sr, with 2 O at 0.54 Å beneath it as cut", "Zr, with 2 O at 0.31 Å beneath it as cut"]}, "method": {"name": "r²SCAN on a slab", "program": "dft"}, "notes": ["The cut breaks 11.6 Sr–O (2.41 to 2.99 Å) and 5.8 Zr–O (2.09 Å) bonds per nm², for the two new faces together.", "The slab's two sides differ, so its energy and stress are their means, and any pair of numbers is in the order of the terminations.", "The slab is bare and stoichiometric. A learned potential (PET-OMat) chose its cut.", "The remaining notes are on the crystal's structure and ground state.", "The gap in r²SCAN is typically 20 to 30% too narrow, by our tests."], "caution": "Some of these results are doubtful; see the notes after them.", "structure": {"cell": {"a": 7.211, "b": 8.888, "c": 4.859, "beta": 100.09}, "sites": [["Sr", "2a", 0, 0, 0], ["Zr", "2a", 0, 0.5952, 0], ["Ge", "4c", 0.2166, 0.2725, 0.4275], ["O", "2b", 0, 0.1961, 0.5], ["O", "4c", 0.1225, 0.7788, 0.2642], ["O", "4c", 0.1776, 0.4395, 0.2353], ["O", "4c", 0.2182, 0.6301, 0.7848]], "relaxed_in": "r²SCAN", "starting_structure": "a calculated one from the Open Quantum Materials Database", "slab": {"atoms": 55, "thickness_A": 22.2, "surface_cell": {"a": 4.86, "b": 7.21, "gamma": 79.9}}}, "values": {"mean_surface_energy_J_per_m2": null, "ionisation_energy_eV": null, "electron_affinity_eV": null}, "ground_state": {"method": "r²SCAN", "program": "dft", "energy_above_hull_meV_per_atom": 12, "magnetic_order": "none"}, "notes_on_the_results": {"notes": ["As cut, the slab has an electric field inside, from a polar cut or from charge that passes between its sides, and it wasn't relaxed. Another termination of this face needn't have one. Such a field tilts a slab's levels, and makes its energy depend on its thickness. So its figures are unreliable, and none is given as a value."], "on_the_method": {"known_error": "None applies, since it gives no value."}}, "run_times": {"this_property": ["The learned potential PET-OMat, first guess at the structure, which DFT may not use (11 atoms): 17 s on 4 vCPUs (AMD EPYC).", "The learned potential PET-OMat, screening and relaxations of candidate slabs, 5 runs (at most 128 atoms): from 2.4 min (1 face) to 11 min (12 faces) on 16 vCPUs (AMD EPYC), summing to 23 min.", "r²SCAN single point, 27 runs: from 13 s (22 atoms, 54 k-points) to 12 min (132 atoms, 30 k-points, cell with vacuum) on 16 vCPUs, summing to 40 min.", "r²SCAN single point, 10 runs: from 12 s (11 atoms, 90 k-points) to 71 s (44 atoms, 10 k-points, cell with vacuum) on 4 vCPUs, summing to 4.8 min.", "r²SCAN relaxation in a fixed cell, 2 runs (cell with vacuum): 2.2 min (33 atoms, 9 k-points, 6 steps) and 2.9 min (44 atoms, 8 k-points, 8 steps) on 4 vCPUs (Intel Xeon Platinum 8488C).", "r²SCAN relaxation in a fixed cell, 7 runs (cell with vacuum): from 16 s (33 atoms, 8 k-points, 7 steps) to 65 s (66 atoms, 8 k-points, 9 steps) on 16 vCPUs (AMD EPYC), summing to 4.8 min.", "r²SCAN single point with band energies, 4 runs (cell with vacuum): from 59 s (55 atoms, 15 k-points, bands at 22 k-points) to 84 s (55 atoms, 20 k-points, bands at 29 k-points) on 16 vCPUs (AMD EPYC), summing to 4.9 min.", "r²SCAN single point with band energies, 2 runs (11 atoms, bands at 1 k-point): 8 s (36 k-points) and 10 s (54 k-points) on 4 vCPUs (AMD EPYC).", "HSE06 single point with band energies (11 atoms, 36 k-points, bands at 1 k-point): 14 s on 16 vCPUs (AMD EPYC).", "HSE06 single point, 4 runs (cell with vacuum): from 47 s (33 atoms, 6 k-points) to 78 s (44 atoms, 6 k-points) on 16 vCPUs (AMD EPYC), summing to 4.0 min.", "Together these used 21 vCPU-hours.", "These runs were for 8 cuts of its faces together."]}}